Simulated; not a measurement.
{"material": "amorphous SiO₂/largely crystalline HfO₂ with an oxide layer of 50% Ce and 50% W", "family": "dipole layers between amorphous silica and largely crystalline hafnia", "design": {"dopant": "Ce", "codopant": "W", "share": 50}, "added_cations_1e14_per_cm2": {"Ce": 3.63, "W": 3.63}, "method": "Learned potentials made this structure. NEP89 quenched the two films, and PET-MAD relaxed them, and then, with every mass set to 25 u, melted the middle of the stack at 5000 K, held it at 3200 K for 4.5 ps, cooled it to 1400 K in 9 ps and then to 100 K, and relaxed it. r²SCAN at 500 eV (PAW, Γ point, dipole correction) then relaxed it for up to 12 steps, towards 0.12 eV/Å. Atoms tagged 0 stayed where the potentials put them, and those tagged 2 moved as one body. The undoped stacks' and crystalline oxides' values were calculated beforehand in the DFT code, with the same PAW files. A threshold shift is the vacuum step of a blank, which is the same stack with a layer of HfO₂, less this stack's.", "check_against_measurements": "This method missed its check: for six elements, differences between mean shifts were 0.32 V off, where 0.25 was allowed and predicting no change gives 0.44. That supports a large change's direction, and not its size. The other quantities are unchecked. No measured shift was compared for Ce. No measured shift was compared for W.", "limits": "There is no silicon channel, gate metal or fixed charge, and the layer was put at the interface by hand. The potentials have no explicit long-range electrostatics. PET-MAD's energies favour large dipoles more than r²SCAN's do, so it probably exaggerates differences between layers. The slab's free faces can set its gap. The melt's height is fixed by an assumed volume for each oxide, which the added thickness mostly repeats.", "note": "This is one small glass. Its step scatters from glass to glass by 0.6 to 1.2 V, depending on the layer, so only the mean of many is a prediction. A state's shares are as the DFT code divides it among the atoms, and another division would give other shares.", "zero_of_the_shifts": "The blank only adds HfO₂ to HfO₂, which should shift nothing, yet its vacuum step lies 0.26 ± 0.05 V from that of the stack with no layer, for an unknown cause. So the zero of these shifts is unsure by about that much, and those from the blank were mostly more negative than the measured ones.", "threshold_shift_of_all_cells_V": {"mean": -0.465, "standard_error": 0.059, "cells": 124, "mean_from_the_stack_with_no_layer": -0.196}, "r2SCAN": {"vacuum_step_hafnia_less_silica_eV": -1.661, "slab_gap_eV": 1.668, "highest_filled_state_shares": {"O": 0.95, "Si": 0.0, "Hf": 0.04, "W": 0.0, "Ce": 0.0}, "lowest_empty_state_shares": {"O": 0.05, "Si": 0.0, "Hf": 0.0, "W": 0.0, "Ce": 0.94}, "threshold_shift_V": -0.164, "largest_force_left_eV_per_angstrom": 0.634, "dopants": {"Ce": {"effective_coordination_number": 5.27, "oxygen_bond_angstrom": 2.244, "share_of_its_oxygens_on_Si": 0.14, "share_of_its_oxygens_on_Hf": 0.57}, "W": {"effective_coordination_number": 4.28, "oxygen_bond_angstrom": 1.834, "share_of_its_oxygens_on_Si": 0.18, "share_of_its_oxygens_on_Hf": 0.29}}, "Si_O_Si_bridges": 45, "oxygens_on_one_Si": 6, "O_O_bonds": 0}, "structure_from_the_learned_potentials": {"cell_angstrom": [10.5, 10.5, 30.0], "elements": "O Si O O O O O O Si Si O O O Si O O O Si O O Si O O O Si Si O Si Si Si Si O O O O O O Si Si O Si O Si O O O O O Si Si O O O Si O O O Si O O Si O Si O O Si Si O O O O O Hf O O O Hf O O O O O O O O O Hf O Hf O O O O O O O Hf O O O O O Hf O Hf O O O Hf O Hf Hf Hf O O O Hf O Hf Hf O O O Hf Hf O Hf O Hf O O Hf O O O Hf O Hf Hf Hf O Hf O O W O O O Ce O O O O O Ce O Ce Ce W O O O W O O O W O O O O O", "tags": "1100001100011111010100011011000110001000100101011100010010010101011010002121112222112222121221221112211112122222121211112112212221221111121221111111111111111111111111111111", "positions_angstrom": [[10.22, 4.134, 11.904], [0.759, 1.179, 9.207], [7.84, 9.416, 5.615], [8.157, 5.403, 7.404], [1.144, 0.239, 5.862], [3.814, 4.537, 5.602], [6.377, 8.969, 10.397], [6.475, 1.03, 9.774], [5.002, 1.686, 6.137], [2.759, 5.348, 6.565], [5.724, 2.92, 5.391], [2.404, 4.008, 10.921], [4.207, 10.238, 9.614], [3.223, 0.342, 10.77], [7.499, 4.71, 11.502], [6.258, 6.872, 12.069], [7.448, 3.324, 8.913], [9.076, 5.095, 11.263], [1.737, 1.59, 7.984], [0.654, 8.128, 15.472], [8.158, 5.497, 5.777], [0.932, 2.723, 5.664], [3.029, 6.828, 5.983], [9.323, 5.077, 9.673], [9.702, 8.128, 11.723], [9.995, 9.21, 8.667], [9.938, 8.605, 10.177], [0.977, 3.258, 11.308], [6.322, 9.556, 6.181], [4.019, 7.942, 6.599], [8.679, 4.283, 8.455], [5.516, 5.84, 9.866], [9.41, 6.551, 11.798], [1.177, 5.092, 6.464], [6.14, 9.698, 7.799], [0.122, 8.522, 5.619], [0.184, 1.714, 16.836], [4.744, 5.787, 8.461], [5.435, 4.437, 5.846], [9.903, 0.354, 8.717], [6.023, 5.427, 11.364], [5.652, 0.36, 5.521], [0.051, 3.935, 6.242], [4.855, 4.415, 11.931], [9.838, 3.474, 7.636], [4.908, 3.326, 9.676], [8.956, 8.503, 7.655], [1.702, 0.302, 10.21], [1.165, 8.886, 14.121], [6.101, 2.432, 9.027], [4.578, 7.365, 8.036], [5.369, 8.294, 5.767], [9.338, 4.465, 5.288], [6.721, 8.417, 11.883], [8.583, 6.984, 5.377], [2.973, 9.179, 6.508], [0.34, 2.508, 10.016], [1.333, 9.26, 6.466], [5.412, 1.902, 7.682], [1.299, 2.216, 12.48], [9.041, 8.372, 6.033], [5.865, 9.178, 13.054], [1.845, 1.586, 6.364], [8.273, 8.757, 12.206], [5.596, 4.886, 7.408], [3.938, 3.401, 10.991], [5.809, 10.086, 9.356], [3.397, 1.702, 5.954], [0.45, 8.383, 12.726], [3.217, 5.222, 8.148], [0.969, 8.95, 8.022], [6.674, 5.241, 5.147], [6.414, 7.769, 24.426], [6.519, 9.418, 20.974], [10.37, 6.031, 24.8], [4.002, 5.929, 21.052], [7.936, 2.44, 19.505], [4.004, 2.546, 21.218], [2.312, 9.527, 24.847], [5.117, 9.518, 24.796], [2.63, 4.271, 23.023], [10.411, 4.282, 22.836], [4.014, 9.542, 21.165], [9.209, 2.536, 21.159], [2.312, 6.021, 24.841], [7.886, 0.772, 23.036], [6.412, 0.77, 24.423], [7.558, 9.523, 24.853], [2.893, 5.89, 19.22], [10.417, 0.774, 22.84], [1.541, 4.206, 19.16], [10.362, 2.534, 24.79], [2.636, 0.772, 23.032], [1.308, 6.209, 20.563], [5.167, 7.764, 22.838], [7.889, 7.776, 23.042], [10.499, 7.811, 17.324], [1.208, 2.6, 21.074], [4.072, 4.014, 19.086], [5.16, 4.268, 22.83], [2.306, 2.526, 24.842], [6.641, 4.024, 19.011], [5.417, 0.719, 20.738], [8.883, 0.99, 15.092], [0.094, 7.823, 20.717], [10.419, 7.788, 22.847], [2.795, 1.48, 15.155], [7.883, 4.278, 23.03], [3.75, 6.021, 23.313], [7.553, 2.523, 24.842], [9.001, 6.026, 23.326], [1.162, 4.275, 24.42], [2.653, 9.662, 19.553], [5.166, 0.765, 22.835], [9.205, 9.538, 21.136], [5.115, 6.014, 24.792], [5.33, 7.758, 20.603], [4.048, 4.489, 15.786], [7.944, 9.496, 19.49], [0.08, 4.38, 20.728], [5.111, 2.522, 24.789], [9.288, 0.782, 19.176], [4.857, 1.18, 13.44], [1.168, 7.776, 24.43], [1.163, 0.775, 24.424], [6.488, 6.019, 20.642], [3.752, 9.522, 23.318], [7.558, 6.02, 24.851], [8.996, 2.527, 23.316], [6.617, 7.968, 18.91], [10.368, 9.534, 24.811], [3.747, 2.522, 23.312], [6.796, 0.684, 19.215], [1.073, 8.48, 18.862], [2.938, 10.039, 17.372], [2.665, 2.465, 19.658], [1.484, 0.835, 19.318], [6.408, 4.271, 24.418], [0.108, 0.802, 20.765], [9.005, 9.527, 23.33], [2.637, 7.774, 23.035], [5.413, 4.23, 20.712], [9.016, 9.554, 17.254], [9.337, 6.014, 21.186], [5.106, 4.308, 17.12], [5.139, 7.393, 15.404], [9.361, 4.098, 19.063], [3.34, 9.946, 12.114], [0.419, 4.36, 17.169], [2.809, 8.805, 14.267], [7.975, 2.156, 17.371], [4.65, 10.172, 15.562], [0.732, 10.426, 14.216], [4.574, 5.993, 17.866], [3.734, 7.858, 16.411], [5.062, 2.293, 16.964], [7.75, 5.992, 18.743], [0.532, 1.942, 14.396], [3.576, 1.174, 16.698], [2.531, 2.386, 17.528], [6.518, 2.49, 20.999], [1.705, 6.335, 17.487], [4.424, 10.07, 13.707], [9.207, 7.765, 19.159], [6.672, 4.891, 16.603], [3.713, 7.876, 19.227], [9.102, 0.891, 16.833], [1.272, 9.528, 21.103], [3.694, 1.825, 11.219], [4.025, 0.837, 19.268], [9.474, 6.106, 17.149], [0.492, 3.939, 15.215]]}, "structure_after_r2SCAN": {"cell_angstrom": [10.5, 10.5, 30.0], "elements": "O Si O O O O O O Si Si O O O Si O O O Si O O Si O O O Si Si O Si Si Si Si O O O O O O Si Si O Si O Si O O O O O Si Si O O O Si O O O Si O O Si O Si O O Si Si O O O O O Hf O O O Hf O O O O O O O O O Hf O Hf O O O O O O O Hf O O O O O Hf O Hf O O O Hf O Hf Hf Hf O O O Hf O Hf Hf O O O Hf Hf O Hf O Hf O O Hf O O O Hf O Hf Hf Hf O Hf O O W O O O Ce O O O O O Ce O Ce Ce W O O O W O O O W O O O O O", "tags": "1100001100011111010100011011000110001000100101011100010010010101011010002121112222112222121221221112211112122222121211112112212221221111121221111111111111111111111111111111", "positions_angstrom": [[10.193, 4.137, 11.892], [0.758, 1.183, 9.205], [7.84, 9.416, 5.615], [8.157, 5.403, 7.404], [1.144, 0.239, 5.862], [3.814, 4.537, 5.602], [6.221, 8.926, 10.395], [6.502, 0.996, 9.761], [5.002, 1.686, 6.137], [2.759, 5.348, 6.565], [5.724, 2.92, 5.391], [2.404, 3.91, 10.965], [4.173, 10.307, 9.602], [3.219, 0.324, 10.819], [7.481, 4.779, 11.535], [6.071, 6.875, 12.111], [7.448, 3.324, 8.913], [9.057, 5.137, 11.271], [1.737, 1.59, 7.984], [0.055, 8.264, 15.341], [8.158, 5.497, 5.777], [0.932, 2.723, 5.664], [3.029, 6.828, 5.983], [9.296, 5.092, 9.681], [9.505, 8.185, 11.68], [9.995, 9.21, 8.667], [9.811, 8.607, 10.148], [0.944, 3.223, 11.303], [6.322, 9.556, 6.181], [4.019, 7.942, 6.599], [8.679, 4.283, 8.455], [5.486, 5.786, 9.877], [9.433, 6.585, 11.812], [1.177, 5.092, 6.464], [6.14, 9.698, 7.799], [0.122, 8.522, 5.619], [-0.954, 2.097, 16.59], [4.744, 5.787, 8.461], [5.435, 4.437, 5.846], [9.903, 0.354, 8.717], [5.97, 5.426, 11.394], [5.652, 0.36, 5.521], [0.051, 3.935, 6.242], [4.847, 4.371, 11.966], [9.838, 3.474, 7.636], [4.899, 3.232, 9.731], [8.956, 8.503, 7.655], [1.699, 0.342, 10.242], [0.537, 9.238, 14.131], [6.112, 2.404, 9.034], [4.578, 7.365, 8.036], [5.369, 8.294, 5.767], [9.338, 4.465, 5.288], [6.494, 8.438, 11.922], [8.583, 6.984, 5.377], [2.973, 9.179, 6.508], [0.312, 2.523, 9.987], [1.333, 9.26, 6.466], [5.412, 1.902, 7.682], [1.122, 2.159, 12.49], [9.041, 8.372, 6.033], [5.688, 9.26, 13.057], [1.845, 1.586, 6.364], [8.066, 8.72, 12.186], [5.596, 4.886, 7.408], [3.948, 3.325, 11.056], [5.771, 10.082, 9.349], [3.397, 1.702, 5.954], [0.178, 8.698, 12.648], [3.217, 5.222, 8.148], [0.969, 8.95, 8.022], [6.674, 5.241, 5.147], [5.028, 7.954, 24.097], [5.169, 9.622, 20.71], [8.985, 6.216, 24.47], [2.651, 6.138, 20.744], [6.613, 2.596, 19.116], [2.663, 2.709, 20.878], [0.927, 9.712, 24.517], [3.732, 9.703, 24.466], [1.245, 4.457, 22.693], [9.026, 4.468, 22.507], [2.655, 9.744, 20.839], [7.853, 2.717, 20.792], [0.927, 6.206, 24.511], [6.501, 0.958, 22.706], [5.027, 0.955, 24.093], [6.173, 9.708, 24.523], [1.552, 6.058, 18.892], [9.032, 0.959, 22.51], [0.226, 4.358, 18.824], [8.977, 2.719, 24.461], [1.251, 0.957, 22.702], [-0.053, 6.364, 20.249], [3.782, 7.949, 22.508], [6.504, 7.962, 22.712], [9.341, 8.067, 16.937], [-0.136, 2.784, 20.733], [2.783, 4.264, 18.789], [3.774, 4.454, 22.5], [0.921, 2.711, 24.512], [5.381, 4.258, 18.74], [4.083, 0.935, 20.435], [7.956, 1.46, 14.604], [-1.249, 8.016, 20.383], [9.034, 7.973, 22.517], [2.102, 1.602, 14.994], [6.498, 4.463, 22.7], [2.365, 6.206, 22.984], [6.168, 2.708, 24.512], [7.616, 6.212, 22.996], [-0.223, 4.46, 24.09], [1.323, 9.835, 19.241], [3.78, 0.95, 22.505], [7.848, 9.704, 20.86], [3.73, 6.199, 24.462], [3.983, 7.945, 20.317], [3.099, 4.51, 15.335], [6.577, 9.706, 19.252], [-1.238, 4.542, 20.389], [3.726, 2.707, 24.459], [7.963, 0.872, 18.871], [4.586, 0.992, 13.808], [-0.217, 7.962, 24.1], [-0.222, 0.961, 24.095], [5.141, 6.233, 20.349], [2.367, 9.707, 22.989], [6.173, 6.205, 24.521], [7.611, 2.712, 22.987], [5.258, 8.177, 18.6], [8.983, 9.72, 24.481], [2.362, 2.708, 22.982], [5.457, 0.871, 18.903], [-0.183, 8.59, 18.574], [1.726, 10.141, 17.121], [1.347, 2.658, 19.299], [0.193, 1.009, 19.012], [5.023, 4.456, 24.088], [-1.228, 0.982, 20.437], [7.62, 9.712, 23.001], [1.252, 7.96, 22.705], [4.099, 4.427, 20.403], [8.174, 9.825, 16.584], [7.945, 6.205, 20.775], [3.942, 4.515, 16.816], [4.261, 8.139, 14.966], [8.054, 4.313, 18.71], [3.295, 9.829, 12.103], [-0.94, 4.644, 16.833], [2.157, 9.317, 14.293], [6.798, 2.248, 16.987], [3.887, 10.352, 15.864], [-0.195, 10.65, 14.357], [3.168, 6.181, 17.403], [2.903, 8.28, 16.366], [4.037, 2.563, 16.919], [6.546, 6.216, 18.54], [-0.06, 2.223, 14.223], [2.669, 1.28, 16.61], [1.45, 2.516, 17.219], [5.192, 2.679, 20.651], [0.336, 6.422, 17.248], [4.081, 9.871, 13.83], [7.888, 8.087, 18.793], [5.502, 5.236, 16.425], [2.434, 8.046, 18.899], [8.052, 1.168, 16.313], [-0.089, 9.703, 20.779], [3.731, 1.76, 11.392], [2.759, 1.013, 18.899], [8.202, 6.412, 16.808], [-0.434, 4.201, 14.911]]}, "run_times": ["melt and quench of 2 cells with the learned potential PET-MAD, 64 runs (172 atoms): 3,196 to 5,453 s each on 4 vCPUs (AMD EPYC).", "r²SCAN relaxation, 128 runs (172 atoms): 432 to 8,788 s each on 16 vCPUs (AMD EPYC, Intel Xeon).", "HSE06 single point, 4 runs (172 atoms): 599 to 1,943 s each on 16 vCPUs (AMD EPYC, Intel Xeon)."]}